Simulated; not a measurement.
{"formula": "BiInSnO6", "space_group": "P4_2nm", "property": "Mössbauer parameters", "of": {"nucleus": "119Sn"}, "method": {"name": "r²SCAN", "program": "dft", "known_error": "In our tests its isomer shifts missed 27 measured ones by 0.12 mm/s on average, and its splittings were typically a quarter off, and too large for tin(II)."}, "notes": ["The parameters are for atoms at rest. Velocities are for the γ ray of 23.87 keV. The splitting has the sign of eQVzz, for the excited level's tabulated quadrupole moment Q of −132 mb (Stone, IAEA, INDC(NDS)-0833, 2021).", "The isomer shift is against CaSnO₃ or SnO₂, from the density at the nucleus by a straight line that is fitted to the measured shifts of 27 sites. How well it ranks similar crystals hasn't been tested.", "Spin–orbit coupling is left out, which can move the gradients at and beside Bi, In and Sn. In our tests it moved some heavy elements' by next to nothing, and Bi's in Bi₂Se₃ by over half.", "Where the asymmetry is near 1, the signs and Vzz's axis say little.", "The remaining notes are on the crystal's structure and ground state.", "The gap of an oxide of Zn, Cd, In or tetravalent Sn in r²SCAN is often half the real one."], "structure": {"cell": {"a": 4.859, "c": 9.838}, "sites": [["Bi", "2a", 0, 0, 0], ["In", "2a", 0, 0, 0.3329], ["Sn", "2a", 0, 0, 0.666], ["O", "4c", 0.1889, 0.1889, 0.8306], ["O", "4c", 0.1939, 0.1939, 0.5055], ["O", "4c", 0.1991, 0.1991, 0.1628]], "relaxed_in": "r²SCAN", "starting_structure": "a calculated one from the Alexandria database"}, "values": {"sites": {"Sn": {"isomer_shift_mm_per_s": 0.08, "quadrupole_splitting_mm_per_s": -0.46, "Vzz_1e21_V_per_m2": 4.81, "asymmetry": 0.97, "Vzz_axis": "at right angles to c"}}}, "ground_state": {"method": "r²SCAN", "program": "dft", "energy_above_hull_meV_per_atom": 26, "magnetic_order": "none"}, "notes_on_the_results": {"notes": ["By Löwdin's projections, Sn's valence shell holds 0.81 s and 1.43 p electrons, of which the p orbital along the axis of Vzz holds 0.46 electrons, and the two across it 0.48 each on average. These counts move charge from anions to cations, so they compare only between sites with like neighbours, and to about 0.03 electron. In our tests an imbalance of under 0.2 electron followed the gradient poorly. In a few test crystals an s electron was worth about +3.6 mm/s of shift, and a p electron −0.4."]}, "run_times": {"this_property": ["r²SCAN single point with electric field gradients (18 atoms, 192 k-points): 21 s on 4 vCPUs (AMD EPYC).", "r²SCAN single point (18 atoms, 192 k-points): 28 s on 4 vCPUs (AMD EPYC).", "Together these used 3.3 vCPU-minutes."]}}